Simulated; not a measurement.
{"formula": "Pt3AgB", "space_group": "Imm2", "property": "electric field gradients and quadrupole couplings", "method": {"name": "r²SCAN", "program": "dft", "known_error": "These runs use's own PAW data, which differ from the ground state's."}, "notes": ["The gradients are for atoms at rest. Vzz is the tensor's principal value of largest size. A coupling is the size of eQVzz/h, for the isotope's tabulated quadrupole moment Q (Stone, IAEA, INDC(NDS)-0833, 2021). A site's number counts its element's sites in the structure's order.", "Spin–orbit coupling is left out, which can move the gradients at and beside Pt. In our tests it moved some heavy elements' by next to nothing, and Bi's in Bi₂Se₃ by over half."], "caution": "Some of these results are doubtful; see the notes after them.", "values": {"sites": {"Pt1": {"Vzz_1e21_V_per_m2": 7.4, "asymmetry": 0.46, "Vzz_axis": "along b"}, "Pt2": {"Vzz_1e21_V_per_m2": -5.21, "asymmetry": 0.71, "Vzz_axis": "at 41° to its shortest bond (to B)"}, "Ag": {"Vzz_1e21_V_per_m2": 4.88, "asymmetry": 0.82}, "B": {"Vzz_1e21_V_per_m2": -0.28, "asymmetry": 0.35, "isotope": "11B", "quadrupole_coupling_size_MHz": 0.277, "highest_NQR_line_MHz": 0.141}}}, "structure": {"cell": {"a": 2.775, "b": 5.541, "c": 9.299}, "sites": [["Pt", "2a", 0, 0, 0], ["Pt", "4d", 0, 0.2555, 0.2709], ["Ag", "2a", 0, 0, 0.5342], ["B", "2b", 0, 0.5, 0.6797]], "relaxed_in": "r²SCAN", "starting_structure": "a calculated one from the Alexandria database"}, "ground_state": {"method": "r²SCAN", "program": "dft", "energy_above_hull_meV_per_atom": 10, "magnetic_order": "none"}, "notes_on_the_results": {"notes": ["By Löwdin's projections in the DFT code, Pt1's d orbitals hold 8.94 electrons, and dxy + dx²−y² − (dxz + dyz)/2 − dz² is −0.32, with z along the axis of Vzz; Pt2's d orbitals hold 8.94 electrons, and dxy + dx²−y² − (dxz + dyz)/2 − dz² is +0.18, with z along the axis of Vzz. These counts move charge from anions to cations, so they compare only between sites with like neighbours, and to about 0.03 electron. A positive imbalance makes Vzz more positive, but uneven p orbitals, which aren't counted, often outweigh it.", "The gradient at Pt1 and Pt2 is what is left of large parts that cancel.", "At Ag and B, a coarser mesh of k-points may change the gradient by up to a quarter, or by 0.04 × 10²¹ V/m² where it is small.", "We haven't compared a gradient at Pt1 and Pt2 with measurement, so the known error doesn't cover it.", "Where the asymmetry is near 1, Vzz's sign and axis say little.", "The remaining notes are on the crystal's structure and ground state.", "The crystal lies 10 meV per atom above another structure of this formula, one from OQMD in space group C2/m."]}, "run_times": {"this_property": ["r²SCAN single point with electric field gradients (5 atoms, 6,144 k-points): 80 s on 4 vCPUs (Intel Xeon).", "r²SCAN single point with electric field gradients on a coarser k-mesh as a check (5 atoms, 3,000 k-points): 30 s on 4 vCPUs (Intel Xeon).", "r²SCAN single point (5 atoms, 1,296 k-points): 40 s on 4 vCPUs (Intel Xeon).", "Together these used 10 vCPU-minutes."]}}